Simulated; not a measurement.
{"formula": "Sr5Sn2P6", "space_group": "Pbam", "property": "Mössbauer parameters", "of": {"nucleus": "119Sn"}, "method": {"name": "r²SCAN+rVV10", "program": "dft", "known_error": "In our tests its isomer shifts missed 27 measured ones by 0.12 mm/s on average, and its splittings were typically a quarter off, and too large for tin(II)."}, "notes": ["The parameters are for atoms at rest. Velocities are for the γ ray of 23.87 keV. The splitting has the sign of eQVzz, for the excited level's tabulated quadrupole moment Q of −132 mb (Stone, IAEA, INDC(NDS)-0833, 2021).", "The isomer shift is against CaSnO₃ or SnO₂, from the density at the nucleus by a straight line that is fitted to the measured shifts of 27 sites. How well it ranks similar crystals hasn't been tested.", "Spin–orbit coupling is left out, which can move the gradients at and beside Sn. In our tests it moved some heavy elements' by next to nothing, and Bi's in Bi₂Se₃ by over half."], "caution": "The crystal's structure or ground state is in some doubt; see the notes after the results.", "values": {"sites": {"Sn": {"isomer_shift_mm_per_s": 1.54, "quadrupole_splitting_mm_per_s": 0.51, "Vzz_1e21_V_per_m2": -5.83, "asymmetry": 0.57, "Vzz_axis": "at 31° to its shortest bond (to P)"}}}, "structure": {"cell": {"a": 12.171, "b": 13.851, "c": 4.128}, "sites": [["Sr", "2a", 0, 0, 0], ["Sr", "4g", 0.119, 0.2399, 0], ["Sr", "4g", 0.1266, 0.5698, 0], ["Sn", "4h", 0.2158, 0.8963, 0.5], ["P", "4g", 0.1349, 0.8069, 0], ["P", "4h", 0.0789, 0.3953, 0.5], ["P", "4h", 0.1711, 0.0748, 0.5]], "relaxed_in": "r²SCAN+rVV10", "starting_structure": "a calculated one from the Materials Project"}, "ground_state": {"method": "r²SCAN+rVV10", "program": "dft", "energy_above_hull_meV_per_atom": 0, "magnetic_order": "none"}, "notes_on_the_results": {"notes": ["By Löwdin's projections, Sn's valence shell holds 1.17 s and 2.27 p electrons, of which the p orbital along the axis of Vzz holds 0.78 electrons, and the two across it 0.74 each on average. These counts move charge from anions to cations, so they compare only between sites with like neighbours, and to about 0.03 electron. In our tests an imbalance of under 0.2 electron followed the gradient poorly. In a few test crystals an s electron was worth about +3.6 mm/s of shift, and a p electron −0.4.", "The remaining notes are on the crystal's structure and ground state.", "At its size, the gap in r²SCAN+rVV10 is typically 20 to 40% too narrow, by our tests, and can be under half the real one."]}, "run_times": {"this_property": ["r²SCAN+rVV10 single point with electric field gradients (26 atoms, 81 k-points): 11 s on 16 vCPUs (AMD EPYC).", "r²SCAN+rVV10 single point (26 atoms, 81 k-points): 24 s on 16 vCPUs (AMD EPYC).", "Together these used 9.3 vCPU-minutes."]}}